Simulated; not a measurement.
{"material": "amorphous SiO₂/largely crystalline HfO₂ with an oxide layer of 50% Ce and 50% Yb, at 3.6×10¹⁴ cations/cm²", "family": "thinner and thicker dipole layers between amorphous silica and largely crystalline hafnia", "design": {"dopant": "Ce", "codopant": "Yb", "share": 50, "cations": 4}, "added_cations_1e14_per_cm2": {"Ce": 1.81, "Yb": 1.81}, "method": "Learned potentials made this structure. NEP89 quenched the two films, and PET-MAD relaxed them, and then, with every mass set to 25 u, melted the middle of the stack at 5000 K, held it at 3200 K for 4.5 ps, cooled it to 1400 K in 9 ps and then to 100 K, and relaxed it. r²SCAN in VASP at 420 eV (PAW, Γ point, dipole correction) then relaxed it for up to 12 steps, towards 0.12 eV/Å. Atoms tagged 0 stayed where the potentials put them, and those tagged 2 moved as one body. A threshold shift is the vacuum step of a blank, which is the same stack with a layer of HfO₂, less this stack's. The learned potential is poor for open 4f shells, so it melted Lu in place of Yb, and only the DFT relaxation tells the two apart. There Yb is trivalent, with its 4f electrons held in the core, so their levels are left out of the gap. Our DFT code has no PAW file of Eu, Gd or Yb with 4f in the core, so VASP calculated these cells. The undoped ones are our DFT code's. The blank's layer has as many cations as this one. What HSE06 adds to the blank is taken from a blank with eight. No cell was tested for whether bonds still join the silica to the hafnia.", "check_against_measurements": "At this dose the method failed its check. With La, Al and Y, mean shifts from the blank were 0.165 V off, where predicting no shift gives 0.166, though the three came out in the measured order. From the stack with no layer, which wasn't the check's zero, they were 0.05 V off. The measured values were interpolated or scaled from other doses, and the other elements and quantities are unchecked at this one. No measured shift was compared for Ce. No measured shift was compared for Yb.", "limits": "There is no silicon channel, gate metal or fixed charge, and the layer was put at the interface by hand. The potentials have no explicit long-range electrostatics. PET-MAD's energies favour large dipoles more than r²SCAN's do, so it probably exaggerates differences between layers. The slab's free faces can set its gap. The melt's height is fixed by an assumed volume for each oxide, which the added thickness mostly repeats.", "note": "This is one small glass. Its step scatters from glass to glass by 0.6 to 1.2 V, depending on the layer, so only the mean of many is a prediction. A state's shares are of its weight inside VASP's PAW spheres, and another division would give other shares.", "zero_of_the_shifts": "The blank only adds HfO₂ to HfO₂, which should shift nothing, yet its vacuum step lies 0.21 ± 0.05 V from that of the stack with no layer, for an unknown cause. So the zero of these shifts is unsure by about that much, and those from the blank were mostly more negative than the measured ones.", "threshold_shift_of_all_cells_V": {"mean": -0.228, "standard_error": 0.074, "cells": 122, "mean_from_the_stack_with_no_layer": -0.015}, "r2SCAN": {"vacuum_step_hafnia_less_silica_eV": -1.131, "slab_gap_eV": 1.549, "highest_filled_state_shares": {"Si": 0.0, "O": 0.95, "Hf": 0.05, "Ce": 0.0, "Yb": 0.0}, "lowest_empty_state_shares": {"Si": 0.0, "O": 0.01, "Hf": 0.0, "Ce": 0.99, "Yb": 0.0}, "threshold_shift_V": -0.226, "largest_force_left_eV_per_angstrom": 0.103, "dopants": {"Ce": {"effective_coordination_number": 3.66, "oxygen_bond_angstrom": 2.112, "share_of_its_oxygens_on_Si": 0.75, "share_of_its_oxygens_on_Hf": 0.38}, "Yb": {"effective_coordination_number": 4.99, "oxygen_bond_angstrom": 2.194, "share_of_its_oxygens_on_Si": 0.45, "share_of_its_oxygens_on_Hf": 0.73}}, "Si_O_Si_bridges": 41, "oxygens_on_one_Si": 14, "O_O_bonds": 0}, "structure_from_the_learned_potentials": {"cell_angstrom": [10.5, 10.5, 28.0], "elements": "Si Si O O O O Si Si O Si Si Si O O Si O O O O O Si Si Si O Si Si O O Si Si O Si O O O O O Si Si O O O O O O O O O O O Si O Si O O O Si O O O Si O O O O O O O O Si Si O O O O O O O O Hf Hf O Hf Hf O O Hf O O Hf Hf O O O Hf O O O O O O O Hf O O Hf Hf Hf Hf O O Hf Hf O O O Hf Hf O O O O O O Hf O O Hf Hf O O O O Hf O O Hf O O O Hf O Hf O O O Ce O O O Ce Yb O Yb O", "tags": "01010001011101111101010101100000111011110001101110110101101000011001101012222211222222211221121212121111111222211221222111212212121221111122111111111111111", "positions_angstrom": [[0.085, 1.847, 6.281], [0.965, 7.998, 9.228], [5.733, 1.923, 8.944], [10.358, 2.46, 13.128], [9.48, 2.924, 5.65], [9.494, 8.159, 6.221], [8.336, 3.964, 6.277], [10.417, 7.9, 14.572], [6.788, 7.422, 5.991], [3.075, 3.064, 11.244], [6.953, 1.916, 10.052], [3.323, 0.188, 12.31], [6.843, 3.628, 5.702], [3.445, 6.721, 11.861], [4.344, 7.926, 11.319], [4.146, 3.774, 12.282], [6.542, 5.012, 12.639], [9.838, 7.871, 13.016], [8.656, 5.58, 6.172], [8.761, 8.241, 10.728], [0.212, 9.227, 6.572], [0.418, 3.925, 12.744], [4.4, 2.756, 8.549], [9.796, 3.674, 9.956], [8.275, 7.118, 6.653], [8.841, 7.022, 9.645], [0.859, 8.587, 10.75], [4.267, 8.167, 5.21], [3.259, 9.254, 5.96], [3.869, 7.798, 8.328], [1.657, 8.867, 5.849], [5.261, 3.991, 5.963], [6.513, 0.964, 11.275], [9.84, 10.318, 12.083], [9.822, 6.678, 15.401], [4.216, 2.88, 5.338], [3.528, 9.335, 11.484], [6.198, 0.976, 12.885], [10.011, 8.814, 11.631], [3.572, 3.43, 9.752], [1.594, 2.156, 5.732], [10.28, 0.24, 6.085], [2.362, 7.375, 8.756], [4.702, 7.871, 9.707], [1.536, 7.888, 14.434], [8.092, 7.309, 8.273], [8.347, 1.522, 9.304], [3.134, 1.461, 11.307], [7.337, 3.351, 10.764], [3.715, 9.208, 7.53], [8.633, 4.328, 10.904], [2.555, 8.081, 16.956], [5.203, 6.975, 5.889], [9.495, 4.644, 12.243], [8.313, 3.641, 7.857], [9.964, 9.323, 15.276], [2.85, 8.117, 15.36], [0.012, 2.103, 7.883], [10.39, 6.768, 9.236], [4.516, 6.73, 7.329], [3.172, 1.799, 6.009], [5.078, 5.465, 5.263], [3.427, 1.845, 7.62], [1.1, 4.84, 13.843], [8.136, 5.787, 10.401], [3.462, 0.288, 5.453], [4.916, 3.97, 7.575], [6.23, 2.514, 13.466], [5.775, 7.957, 12.126], [9.313, 2.744, 8.751], [5.508, 3.938, 13.245], [0.502, 9.185, 8.191], [0.862, 5.756, 18.061], [4.414, 4.329, 20.978], [1.938, 2.573, 22.735], [4.747, 6.078, 22.789], [9.996, 2.571, 22.79], [1.938, 6.076, 22.736], [5.526, 0.649, 16.976], [9.517, 6.238, 17.367], [3.304, 9.575, 21.262], [7.186, 9.577, 22.734], [5.892, 7.824, 22.364], [0.64, 4.321, 22.365], [4.414, 0.826, 20.978], [1.886, 7.826, 20.777], [0.639, 7.822, 22.364], [3.48, 9.6, 15.303], [8.443, 2.445, 19.063], [0.642, 0.822, 22.365], [8.555, 9.574, 21.262], [6.653, 6.636, 14.98], [5.949, 5.902, 18.352], [9.666, 0.823, 20.977], [2.21, 0.925, 15.168], [7.137, 7.822, 20.777], [2.897, 0.783, 17.121], [1.938, 9.574, 22.735], [0.288, 1.591, 15.678], [7.188, 6.077, 22.737], [6.299, 4.12, 16.607], [10.467, 8.08, 18.06], [7.141, 4.224, 18.481], [0.066, 0.411, 18.134], [0.897, 2.878, 18.202], [1.785, 7.618, 18.703], [2.329, 4.384, 18.552], [3.303, 6.078, 21.262], [5.889, 0.824, 22.365], [4.746, 9.575, 22.789], [7.184, 2.574, 22.734], [4.284, 9.635, 17.425], [9.264, 9.538, 17.339], [9.997, 6.072, 22.787], [1.886, 4.325, 20.779], [8.25, 0.832, 16.936], [8.553, 2.572, 21.263], [8.554, 6.073, 21.262], [4.744, 2.578, 22.79], [2.844, 9.558, 19.078], [5.907, 2.616, 18.673], [3.761, 6.845, 15.022], [9.664, 4.32, 20.978], [8.932, 4.245, 17.198], [3.304, 2.577, 21.262], [7.136, 0.824, 20.778], [3.179, 2.584, 19.17], [5.889, 4.326, 22.366], [9.681, 2.32, 17.362], [7.134, 4.326, 20.779], [8.37, 6.079, 19.101], [1.887, 0.827, 20.777], [9.665, 7.824, 20.975], [6.722, 7.781, 18.634], [5.677, 9.586, 18.958], [3.108, 6.164, 19.21], [6.838, 0.829, 18.593], [3.612, 4.56, 17.067], [4.415, 7.827, 20.976], [9.996, 9.572, 22.789], [1.833, 1.053, 18.744], [3.362, 2.361, 15.006], [5.227, 5.869, 16.294], [5.252, 7.891, 17.091], [2.046, 0.215, 13.302], [1.645, 3.725, 11.613], [7.288, 6.929, 13.142], [8.072, 7.847, 17.148], [4.792, 4.604, 14.529], [8.22, 9.619, 19.089], [9.436, 0.789, 13.928], [3.031, 5.518, 13.477], [4.716, 0.417, 13.131], [4.694, 2.67, 16.682], [7.372, 0.212, 13.672]]}, "structure_after_r2SCAN": {"cell_angstrom": [10.5, 10.5, 28.0], "elements": "Si Si O O O O Si Si O Si Si Si O O Si O O O O O Si Si Si O Si Si O O Si Si O Si O O O O O Si Si O O O O O O O O O O O Si O Si O O O Si O O O Si O O O O O O O O Si Si O O O O O O O O Hf Hf O Hf Hf O O Hf O O Hf Hf O O O Hf O O O O O O O Hf O O Hf Hf Hf Hf O O Hf Hf O O O Hf Hf O O O O O O Hf O O Hf Hf O O O O Hf O O Hf O O O Hf O Hf O O O Ce O O O Ce Yb O Yb O", "tags": "01010001011101111101010101100000111011110001101110110101101000011001101012222211222222211221121212121111111222211221222111212212121221111122111111111111111", "positions_angstrom": [[0.085, 1.847, 6.281], [0.971, 7.998, 9.218], [5.733, 1.923, 8.944], [10.339, 2.508, 13.127], [9.48, 2.924, 5.65], [9.494, 8.159, 6.221], [8.336, 3.964, 6.277], [10.632, 7.906, 14.589], [6.788, 7.422, 5.991], [3.112, 3.086, 11.26], [6.963, 1.909, 10.038], [3.411, 0.205, 12.335], [6.843, 3.628, 5.702], [3.529, 6.742, 11.922], [4.396, 7.945, 11.318], [4.151, 3.822, 12.323], [6.576, 5.042, 12.587], [10.009, 7.863, 13.053], [8.656, 5.58, 6.172], [8.812, 8.198, 10.798], [0.212, 9.227, 6.572], [0.451, 3.95, 12.714], [4.4, 2.756, 8.549], [9.798, 3.68, 9.954], [8.275, 7.118, 6.653], [8.847, 7.024, 9.646], [0.904, 8.576, 10.744], [4.267, 8.167, 5.21], [3.259, 9.254, 5.96], [3.869, 7.798, 8.328], [1.657, 8.867, 5.849], [5.261, 3.991, 5.963], [6.568, 0.946, 11.268], [9.898, 10.298, 12.127], [10.091, 6.69, 15.456], [4.216, 2.88, 5.338], [3.58, 9.352, 11.497], [6.29, 0.991, 12.88], [10.088, 8.797, 11.663], [3.608, 3.443, 9.768], [1.594, 2.156, 5.732], [10.28, 0.24, 6.085], [2.362, 7.375, 8.756], [4.706, 7.868, 9.704], [1.761, 7.873, 14.451], [8.092, 7.309, 8.273], [8.355, 1.516, 9.292], [3.22, 1.487, 11.35], [7.347, 3.346, 10.759], [3.715, 9.208, 7.53], [8.636, 4.333, 10.903], [2.804, 8.145, 16.972], [5.203, 6.975, 5.889], [9.533, 4.693, 12.217], [8.313, 3.641, 7.857], [10.198, 9.338, 15.292], [3.08, 8.16, 15.374], [0.012, 2.103, 7.883], [10.392, 6.771, 9.228], [4.516, 6.73, 7.329], [3.172, 1.799, 6.009], [5.078, 5.465, 5.263], [3.427, 1.845, 7.62], [1.176, 4.846, 13.804], [8.136, 5.786, 10.388], [3.462, 0.288, 5.453], [4.916, 3.97, 7.575], [6.286, 2.543, 13.415], [5.855, 7.986, 12.08], [9.313, 2.744, 8.751], [5.559, 3.965, 13.231], [0.502, 9.185, 8.191], [1.133, 5.812, 18.087], [4.687, 4.383, 20.966], [2.21, 2.627, 22.724], [5.019, 6.132, 22.778], [10.269, 2.625, 22.778], [2.21, 6.13, 22.724], [5.79, 0.695, 16.993], [9.796, 6.285, 17.405], [3.576, 9.629, 21.251], [7.459, 9.631, 22.722], [6.164, 7.878, 22.352], [0.913, 4.374, 22.353], [4.687, 0.88, 20.967], [2.159, 7.88, 20.765], [0.912, 7.876, 22.352], [3.705, 9.641, 15.291], [8.725, 2.486, 19.059], [0.915, 0.875, 22.354], [8.827, 9.628, 21.251], [6.869, 6.615, 14.962], [6.23, 5.946, 18.339], [9.939, 0.877, 20.966], [2.434, 0.95, 15.213], [7.409, 7.876, 20.765], [3.164, 0.802, 17.128], [2.21, 9.628, 22.724], [0.494, 1.616, 15.656], [7.461, 6.131, 22.725], [6.54, 4.166, 16.607], [10.737, 8.125, 18.084], [7.413, 4.269, 18.466], [0.351, 0.468, 18.13], [1.182, 2.92, 18.18], [2.054, 7.664, 18.715], [2.585, 4.44, 18.57], [3.576, 6.132, 21.251], [6.162, 0.878, 22.353], [5.018, 9.628, 22.778], [7.457, 2.628, 22.723], [4.567, 9.675, 17.44], [9.551, 9.579, 17.376], [10.27, 6.126, 22.776], [2.159, 4.379, 20.768], [8.535, 0.864, 16.938], [8.826, 2.626, 21.252], [8.827, 6.126, 21.25], [5.016, 2.632, 22.779], [3.135, 9.606, 19.084], [6.201, 2.661, 18.666], [3.995, 6.887, 15.052], [9.937, 4.374, 20.967], [9.204, 4.289, 17.223], [3.576, 2.631, 21.251], [7.409, 0.878, 20.766], [3.448, 2.637, 19.159], [6.162, 4.38, 22.354], [9.957, 2.367, 17.381], [7.407, 4.38, 20.768], [8.635, 6.13, 19.104], [2.159, 0.881, 20.766], [9.938, 7.877, 20.964], [6.997, 7.822, 18.631], [5.958, 9.629, 18.948], [3.373, 6.214, 19.211], [7.119, 0.873, 18.59], [3.87, 4.605, 17.093], [4.688, 7.88, 20.964], [10.269, 9.626, 22.778], [2.115, 1.105, 18.747], [3.576, 2.382, 15.029], [5.459, 5.905, 16.31], [5.517, 7.93, 17.096], [2.155, 0.246, 13.361], [1.644, 3.686, 11.576], [7.366, 6.939, 13.078], [8.349, 7.9, 17.166], [4.931, 4.637, 14.555], [8.5, 9.677, 19.092], [9.574, 0.79, 13.985], [3.121, 5.569, 13.56], [4.82, 0.404, 13.134], [4.94, 2.709, 16.695], [7.486, 0.279, 13.692]]}, "run_times": ["melt and quench of 2 cells with the learned potential PET-MAD, 64 runs (155 atoms): 1,972 to 4,486 s each on 4 vCPUs (AMD EPYC, Intel Xeon).", "r²SCAN relaxation in VASP, 128 runs (155 atoms): 1,279 to 12,850 s each on 16 vCPUs (AMD EPYC, Intel Xeon).", "HSE06 single point in VASP, 4 runs (155 atoms): 1,274 to 2,523 s each on 16 vCPUs (AMD EPYC, Intel Xeon)."]}